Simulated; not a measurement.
{"formula": "WB2", "space_group": "P6_3/mmc", "property": "relaxed structure and ground state", "method": {"name": "SCAN", "program": "VASP 6.6.1", "in_general": "The crystal is relaxed with density functional theory in VASP, a plane-wave PAW code, using SCAN, a meta-GGA functional, with spin. DFT starts from a learned potential's guess (PET-MAD or PET-OMat) where that lies near the starting structure, and from the starting structure too where the guess goes far. A few collinear magnetic orders are tried wherever a moment survives, and the relaxation keeps the starting symmetry unless such an order lowers it. All this is at 0 K, for perfectly ordered crystals, without zero-point energy, spin–orbit coupling, a Hubbard U or long-range dispersion forces. VASP gives the energies, forces and stresses, and our own optimiser moves the atoms and the cell, with the stress corrected for the finite cutoff.", "caveats": ["This compound was long called W₂B₅, but is now known to be W₂B₄."]}, "structure": {"cell": {"a": 2.994, "c": 13.976}, "sites": [["W", "4f", "1/3", "2/3", 0.6346], ["B", "2b", 0, 0, 0.25], ["B", "2c", "1/3", "2/3", 0.25], ["B", "4f", "1/3", "2/3", 0.023]], "relaxed_in": "SCAN", "starting_structure": "a calculated one from the Materials Project", "before_relaxation": {"space_group": "P6_3/mmc", "cell": {"a": 3.015, "c": 13.957}, "sites": [["W", "4f", "1/3", "2/3", 0.6356], ["B", "2b", 0, 0, 0.25], ["B", "2c", "1/3", "2/3", 0.25], ["B", "4f", "1/3", "2/3", 0.0233]]}}, "values": {"volume_Å3_per_atom": 9.04, "density_g_per_cm3": 12.58, "formation_energy_eV_per_atom": -0.253, "band_gap_eV": 0.0, "magnetic_order": "none"}, "measured": ["Measured at an unlisted temperature: a = 2.983 Å and c = 13.879 Å (Arkiv foer Kemi 30, 115, 1969; COD 1510852). The relaxed volume is 1.4% larger. In the measured cell, the relaxed fractional coordinates put every atom within 0.05 Å of its measured place."], "notes_on_the_results": {"notes": ["Relaxed WB₂: space group P6_3/mmc, 12 atoms in the primitive cell, 9.04 Å³ per atom, 12.58 g/cm³", "Neighbours: W has 10 B (1 at 2.20, 3 at 2.33 and 6 at 2.36 Å) and 7 W (6 at 2.99 and 1 at 3.23 Å). B1 has 3 B at 1.73 Å and 6 W at 2.36 Å. B2 has 3 B at 1.73 Å and 6 W at 2.36 Å. B3 has 3 B at 1.84 Å and 4 W (1 at 2.20 and 3 at 2.33 Å).", "Formation energy: −0.253 eV per atom, from bcc W (space group Im-3m) and α-rhombohedral B (space group R-3m).", "Magnetism: no moments. No lower state came from starting with parallel spins.", "Band gap (SCAN): none, so it is a metal. The density of states at the Fermi level, averaged over about 0.1 eV, is 0.22 per eV per atom."]}, "run_times": {"this_calculation": ["The learned potential PET-MAD, first guess at the structure, which DFT may not use (12 atoms): 14 s on 4 vCPUs (Intel Xeon).", "VASP, SCAN single point, 4 runs (12 atoms): from 1.8 min (363 k-points, light settings) to 4.0 min (507 k-points) on 4 vCPUs (AMD EPYC), summing to 12 min.", "The learned potential PET-OMat, finite-difference Hessian to precondition DFT's relaxation, 2 runs (12 atoms): 8 to 10 s each on 4 vCPUs (Intel Xeon).", "VASP, SCAN relaxation (12 atoms, 300 k-points, 4 steps): 10 min on 4 vCPUs (AMD EPYC).", "VASP, SCAN relaxation (12 atoms, 507 k-points, 3 steps): 7.3 min on 16 vCPUs (AMD EPYC).", "VASP, SCAN single point with band energies (12 atoms, 507 k-points, bands at 108 k-points): 8.0 min on 4 vCPUs (AMD EPYC).", "Together these used 4.0 vCPU-hours."]}}